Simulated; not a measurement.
{"formula": "ScPO4·2H2O", "space_group": "P2_1/c", "property": "effective masses", "method": {"name": "r²SCAN without spin–orbit coupling or phonons, as the bare bands' conductivity masses, averaged over each edge's carriers at 300 K", "program": "The DFT code and BoltzTraP2 26.3.1"}, "notes": ["A carrier's mass is the harmonic mean over directions.", "The distance to the next band is the least at one k-point, among the states within 0.1 eV of the edge.", "The remaining notes are on the crystal's structure and ground state.", "The gap in r²SCAN is typically 20 to 30% too narrow, by our tests."], "caution": "Some of these results are doubtful; see the notes after them.", "values": {"electron_mass_mₑ": 8.9, "electron_masses_by_direction_mₑ": {"at 2° from a": 4.5, "along b": 16, "at 2° from the normal to the ab plane": 19}, "electron_density_of_states_mass_mₑ": 9.6, "effective_density_of_conduction_states_at_300_K_per_cm3": 7.5e+20, "conduction_bottom_at": "Γ", "distance_to_the_next_conduction_band_eV": 0.0, "hole_mass_mₑ": 5.0, "hole_masses_by_direction_mₑ": {"at 26° from the normal to the bc plane": 2.8, "at 6° from [10−1]": 5.2, "along b": 21}, "hole_density_of_states_mass_mₑ": 5.8, "effective_density_of_valence_states_at_300_K_per_cm3": 3.5e+20, "valence_top_at": "Γ", "distance_to_the_next_valence_band_eV": 0.0}, "structure": {"cell": {"a": 5.423, "b": 10.295, "c": 10.239, "beta": 119.6}, "sites": [["Sc", "4e", 0.1201, 0.1733, 0.2047], ["H", "4e", 0.0959, 0.0435, 0.7543], ["H", "4e", 0.3607, 0.1616, 0.5248], ["H", "4e", 0.3599, 0.5454, 0.2899], ["H", "4e", 0.412, 0.6897, 0.0226], ["P", "4e", 0.269, 0.6457, 0.6792], ["O", "4e", 0.0783, 0.6777, 0.747], ["O", "4e", 0.1454, 0.7046, 0.5212], ["O", "4e", 0.1601, 0.5475, 0.2639], ["O", "4e", 0.2935, 0.497, 0.6735], ["O", "4e", 0.4023, 0.1495, 0.4432], ["O", "4e", 0.4347, 0.2046, 0.7188]], "relaxed_in": "r²SCAN", "starting_structure": "a measured one from the Crystallography Open Database"}, "ground_state": {"method": "r²SCAN", "program": "dft", "energy_above_hull_meV_per_atom": 3, "magnetic_order": "none"}, "notes_on_the_results": {"on_the_method": {"known_error": "We have no test on bands as narrow as its electrons' and holes', whose masses depend strongly on the functional, and whose real carriers often hop as small polarons."}}, "run_times": {"this_property": ["r²SCAN single point with band energies, 6 runs (48 atoms, 24 k-points): from 11 s (bands at 1 k-point) to 55 s (bands at 320 k-points) on 16 vCPUs (AMD EPYC), summing to 3.1 min.", "BoltzTraP2, band interpolation and Boltzmann transport (48 atoms, 23 bands, 282 irreducible k-points): 7 s on 4 vCPUs (AMD EPYC).", "Together these used 50 vCPU-minutes."]}}